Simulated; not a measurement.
{"formula": "GaIrS", "space_group": "Pmn2_1", "property": "large polarons", "method": {"name": "r²SCAN, by Fröhlich's model and Feynman's solution of it, from the band masses, the Born charges and the vibrations at Γ", "program": "dft", "known_error": "In our tests on six simple semiconductors and halides, the electrons' coupling lay within 20% of the value that follows from measurements in five (listed by Devreese, arXiv:cond-mat/0004497) and was half of it in CuCl (whose measured phonon we took from memory), and holes, edges of d or f bands and compounds of Pb, Bi or Po weren't tested."}, "notes": ["Spin–orbit coupling is left out. Where an edge is made of the levels of Ir, other than s levels, it can change that carrier's mass severalfold, and the other values change with the mass.", "Masses are in electron masses, at the polar phonons' energy from each band edge, and α is the Fröhlich coupling. The model leaves out short-range forces, which can trap a carrier whatever its α.", "Here k is in the reciprocal vectors of the cell that is given.", "The remaining notes are on the crystal's structure and ground state.", "With spin–orbit coupling a gap in r²SCAN is usually too narrow, so it needn't be nearer the real one than the gap without."], "caution": "Some of these results are doubtful; see the notes after them.", "values": {"electron_frohlich_coupling": 0.332, "electron_polaron_binding_meV": 7.9, "electron_polaron_mass_m_e": 0.63, "hole_frohlich_coupling": 0.264, "hole_polaron_binding_meV": 6.3, "hole_polaron_mass_m_e": 0.4, "mean_longitudinal_polar_phonon_meV": 24}, "structure": {"cell": {"a": 2.924, "b": 5.437, "c": 6.151}, "sites": [["Ga", "2a", 0, 0.0778, 0], ["Ir", "2a", 0, 0.2789, 0.3561], ["S", "2a", 0, 0.4225, 0.7376]], "relaxed_in": "r²SCAN", "starting_structure": "a calculated one from the Alexandria database"}, "ground_state": {"method": "r²SCAN", "program": "dft", "energy_above_hull_meV_per_atom": 64, "magnetic_order": "none"}, "notes_on_the_results": {"notes": ["ε∞ is 17.12 and ε₀ is 24.0, and 1/ε∞ − 1/ε₀, as a mean over directions, is 0.0168. The longitudinal polar modes that screen most lie between 16 and 41 meV.", "Electrons, at a point near k = (0.19, 0, 0): the conductivity mass is 0.59, and α uses ⟨√m⟩² = 0.71. Summed over the polar modes, α is 0.33, and with a mean phonon of 24 meV the length √(ħ/2mω) is 15.1 Å. The polaron is bound by 7.9 meV, and its mass is 0.63. With the band's anisotropy, the coupling is taken to add to the polaron's mass as α = 0.42 would in a round band. By direction and band, the masses run from about 0.39 to 3.7 or more, so one mass stands for them only roughly.", "Holes, at the zone-boundary point k = (0.5, 0, 0.5): the conductivity mass is 0.38, and α uses ⟨√m⟩² = 0.41, over 2 bands. Summed over the polar modes, α is 0.26, and with a mean phonon of 24 meV the length √(ħ/2mω) is 19.9 Å. The polaron is bound by 6.3 meV, and its mass is 0.40. With the band's anisotropy, the coupling is taken to add to the polaron's mass as α = 0.29 would in a round band. By direction and band, the masses run from about 0.18 to 0.96 or more, so one mass stands for them only roughly. Another valley at a point near k = (0.23, 0, 0.49), 0.11 eV further from the gap, is left out.", "With so narrow a calculated gap, ε∞ and a light band's mass can be far off, and the polarons' values with them.", "The remaining notes are on the crystal's structure and ground state.", "At its size, the gap in r²SCAN is typically 20 to 40% too narrow, by our tests, and can be under half the real one."]}, "run_times": {"this_property": ["r²SCAN DFPT Γ-point phonons, permittivity and Born charges with their ground state (6 atoms, 240 k-points, further k-points of its own for the field's response): 36 s on 16 vCPUs (Intel Xeon).", "r²SCAN single point with band energies, 6 runs (6 atoms, 240 k-points): from 6 s (bands at 1 k-point) to 20 s (bands at 34 k-points) on 4 vCPUs, summing to 75 s.", "Together these used 15 vCPU-minutes."]}}